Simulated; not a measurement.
{"material": "rutile TiO₂ with 2 Nd for Ti and 1 O vacancy in 16 formula units, in the lowest arrangement found, stress-free", "wanted": "its energy against competing phases", "series": ["rutile TiO₂ with 2 M for Ti and 1 O vacancy in 16 formula units, in the lowest arrangement found, stress-free: M changes", "rutile TiO₂ with n times 2 Nd for Ti and 1 O vacancy, in the lowest arrangement found, stress-free: the share changes"], "method": "Plane-wave PAW DFT in VASP 6.6.1 (a patched build, r10), at 0 K and without spin, in a neutral periodic cell, Ti₁₄Nd₂O₃₁. It has a cutoff of 600 eV, mostly the GW potentials, a correction for Pulay stress, and 8 k-points, moved a quarter of a step off Γ. The 4f shell of Nd is held in the core. The learned potential PET-MAD relaxed all 44 distinct arrangements of the added and missing atoms. It then searched for distortions from 218 shaken starts, and PBEsol relaxed its lowest 5 minima and went on from the lowest. The arrangements had two searches, of which the second and longer favoured symmetric ones, and replaced the first only if PBEsol put it 3 meV per formula unit lower. As the cell repeats, its added Nd atoms form endless rows of sites under 4.7 Å apart. Each functional relaxed the atoms and the lattice itself, and went on downhill wherever a vibration at Γ was unstable, alone or with a strain, whose stiffness was taken from the learned potential. So only distortions with this cell's period were tried. Each other phase has its own search and relaxations, in a cell and on a k-mesh of its own. The α-PbO₂-type and brookite cells had no test of their vibrations in DFT. HSE06's energies are for the r²SCAN+rVV10 structures, as PBEsol's on a fine k-mesh plus the hybrid's change from it on a coarse one.", "definitions": "A formula unit is that of the undoped host, TiO₂, with its share of any added or missing atoms. Energies have no zero-point or thermal part, and no surfaces. A cell's framework is the bonds of the cations on Ti's sites, up to 1.3 times each one's mean length. The cell counts as its phase while it keeps most of the ideal framework's bonds, gains few others, and keeps roughly its shape, so it may be tilted, distorted, or rebuilt around a dopant. Coordinations are Hoppe's effective ones.", "known_errors": ["Against measurements, where the first method is judged by marks that were set beforehand.", "The enthalpy from undoped rutile to anatase, brookite and α-PbO₂-type TiO₂, in r²SCAN+rVV10, PBEsol, the LDA and HSE06: 3 changes are off by 169%, 287%, 240% and 305% of their mean size (mark 50%); the sign is right in 0, 0, 0 and 0 of 3 (mark 100%). That misses.", "Every method here puts undoped anatase, brookite and α-PbO₂-type TiO₂ below rutile, though all three are measured to lie above it.", "In four cases, finer k-meshes moved these energies by up to 1.5 meV per formula unit (6% of that difference), and HSE06's by up to 4 meV (1% of that one).", "A doped cell is one arrangement, and not an average over them. So the arrangement, and the cell's shape, can decide the sign of a change, and of a trend with the share.", "The learned potential slightly favours polar forms. Of the first 135 cells that were searched again from another seed, two ended lower, by 1 and 4 meV per formula unit. "], "doubts": ["Some of these results are doubtful; see the notes after them."], "the anatase phase's energy over the rutile one's, in meV per formula unit": {"r²SCAN+rVV10": -25.3, "PBEsol": -59.1, "LDA": -50.2, "methods_agree_on_the_sign": "yes"}, "the α-PbO₂-type phase's energy over the rutile one's, in meV per formula unit": {"r²SCAN+rVV10": -111.3, "PBEsol": -88.3, "LDA": -107.0, "HSE06": -78.2, "methods_agree_on_the_sign": "yes"}, "the brookite phase's energy over the rutile one's, in meV per formula unit": {"r²SCAN+rVV10": -54.2, "PBEsol": -61.7, "LDA": -65.2, "HSE06": -60.4, "methods_agree_on_the_sign": "yes"}, "changes": {"from": "rutile TiO₂, stress-free", "the anatase phase's energy over the rutile one's, in meV per formula unit": {"r²SCAN+rVV10": -21.0, "PBEsol": 3.7, "LDA": -15.6, "HSE06": 14.3, "methods_agree_on_the_sign": "no"}, "the α-PbO₂-type phase's energy over the rutile one's, in meV per formula unit": {"r²SCAN+rVV10": -84.7, "PBEsol": -65.9, "LDA": -78.5, "HSE06": -72.0, "methods_agree_on_the_sign": "yes"}, "the brookite phase's energy over the rutile one's, in meV per formula unit": {"r²SCAN+rVV10": -38.5, "PBEsol": -20.4, "LDA": -33.8, "HSE06": -19.6, "methods_agree_on_the_sign": "yes"}}, "each_phase_in_r²SCAN+rVV10": {"rutile": {"space_group": "P1", "a_b_c_A": [4.626, 4.701, 3.087], "volume_per_formula_unit_A3": 33.49, "mean_bond_A_and_coordination": {"Ti": [1.923, 5.2], "Nd": [2.352, 6.3]}, "framework's_bonds": {"ideal": 93, "lost": 2, "new": 4}, "largest_shift_from_an_ideal_site_A": 0.68, "HSE06_gap_eV": 3.73}, "anatase": {"space_group": "P1", "a_b_c_A": [3.836, 3.783, 9.674], "volume_per_formula_unit_A3": 35.08, "mean_bond_A_and_coordination": {"Ti": [1.937, 5.6], "Nd": [2.341, 5.8]}, "framework's_bonds": {"ideal": 93, "lost": 0, "new": 5}, "largest_shift_from_an_ideal_site_A": 1.59, "HSE06_gap_eV": 3.68}, "α-PbO₂-type": {"space_group": "P1", "a_b_c_A": [4.715, 5.445, 5.029], "volume_per_formula_unit_A3": 32.23, "mean_bond_A_and_coordination": {"Ti": [1.926, 5.2], "Nd": [2.414, 7.1]}, "framework's_bonds": {"ideal": 93, "lost": 2, "new": 6}, "largest_shift_from_an_ideal_site_A": 1.04, "HSE06_gap_eV": 4.11}, "brookite": {"space_group": "P1", "a_b_c_A": [9.488, 5.463, 5.176], "volume_per_formula_unit_A3": 33.53, "mean_bond_A_and_coordination": {"Ti": [1.929, 5.3], "Nd": [2.369, 6.5]}, "framework's_bonds": {"ideal": 93, "lost": 1, "new": 3}, "largest_shift_from_an_ideal_site_A": 0.81, "HSE06_gap_eV": 4.18}}, "notes_on_the_results": {"doubts": ["The rutile cell is partly rebuilt, since its framework has 4 bonds that the ideal phase lacks.", "From some starts the learned potential relaxed the anatase cell into another structure, which it put about 16 meV per formula unit lower, so that cell is probably only metastable.", "The anatase cell is partly rebuilt, since its framework has 5 bonds that the ideal phase lacks.", "The α-PbO₂-type cell is partly rebuilt, since its framework has 6 bonds that the ideal phase lacks.", "The brookite cell is partly rebuilt, since its framework has 3 bonds that the ideal phase lacks."]}, "run_times": ["a search with the learned potential PET-MAD, 4 runs (47 atoms): 368 to 677 s each on 16 vCPUs (AMD EPYC).", "a search with the learned potential PET-MAD, 4 runs (47 atoms): 378 to 576 s each on 32 vCPUs (AMD EPYC, Intel Xeon).", "PBEsol relaxation in VASP, 27 runs (47 atoms): 185 to 1,332 s each on 32 vCPUs (AMD EPYC, Intel Xeon).", "PBEsol forces on displaced atoms in VASP, 45 runs (47 atoms): 1,146 to 5,511 s each on 32 vCPUs (AMD EPYC, Intel Xeon).", "r²SCAN+rVV10 relaxation in VASP, 10 runs (47 atoms): 700 to 2,017 s each on 32 vCPUs (AMD EPYC, Intel Xeon).", "PBEsol permittivity and Born charges by perturbation theory in VASP, 5 runs (47 atoms): 2,062 to 4,378 s each on 32 vCPUs (AMD EPYC, Intel Xeon).", "r²SCAN+rVV10 forces on displaced atoms in VASP, 28 runs (47 atoms): 853 to 2,528 s each on 32 vCPUs (AMD EPYC, Intel Xeon).", "LDA relaxation in VASP, 6 runs (47 atoms): 388 to 1,219 s each on 32 vCPUs (AMD EPYC, Intel Xeon).", "LDA forces on displaced atoms in VASP, 27 runs (47 atoms): 179 to 3,431 s each on 32 vCPUs (AMD EPYC, Intel Xeon).", "r²SCAN+rVV10 relaxation under constant forces in VASP, 12 runs (47 atoms): 656 to 4,040 s each on 32 vCPUs (AMD EPYC, Intel Xeon).", "r²SCAN+rVV10 levels on a fine mesh in VASP (47 atoms): 1,324 s on 32 vCPUs (Intel Xeon).", "PBEsol relaxation under constant forces in VASP, 6 runs (47 atoms): 289 to 1,371 s each on 32 vCPUs (AMD EPYC, Intel Xeon).", "PBEsol levels on a fine mesh in VASP, 5 runs (47 atoms): 756 to 1,409 s each on 32 vCPUs (AMD EPYC, Intel Xeon).", "LDA permittivity and Born charges by perturbation theory in VASP, 2 runs (47 atoms): 1,700 to 3,231 s each on 32 vCPUs (AMD EPYC, Intel Xeon).", "LDA relaxation under constant forces in VASP, 5 runs (47 atoms): 323 to 1,225 s each on 32 vCPUs (AMD EPYC).", "LDA levels on a fine mesh in VASP (47 atoms): 917 s on 32 vCPUs (AMD EPYC).", "HSE06 single point in VASP, 4 runs (47 atoms): 1,397 to 1,968 s each on 32 vCPUs (AMD EPYC).", "dielectric-dependent hybrid single point in VASP (47 atoms): 1,350 s on 32 vCPUs (AMD EPYC).", "a relaxation with the learned potential PET-MAD (47 atoms): 114 s on 8 vCPUs (AMD EPYC)."]}